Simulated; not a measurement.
{"formula": "AsI3", "space_group": "R-3", "property": "relaxed structure and ground state", "method": {"name": "r²SCAN", "program": "ABINIT 10.8.3", "in_general": "The crystal is relaxed with density functional theory in ABINIT, a plane-wave PAW code, using r²SCAN, a meta-GGA functional, with spin. DFT starts from a learned potential's guess (PET-MAD or PET-OMat) where that lies near the starting structure, and from the starting structure too where the guess goes far. A few collinear magnetic orders are tried wherever a moment survives, and the relaxation keeps the starting symmetry unless such an order lowers it. All this is at 0 K, for perfectly ordered crystals, without zero-point energy, spin–orbit coupling, a Hubbard U or long-range dispersion forces. ABINIT's PAW files are the JTH set, which was made with PBE.", "caveats": ["Spin–orbit coupling, which is left out, may narrow this gap. In our tests on 207 iodides, pooled over methods from PBE and r²SCAN to hybrids and G₀W₀, it took 0.2 eV off the gap in the median, and up to 0.5."]}, "values": {"volume_Å3_per_atom": 42.12, "density_g_per_cm3": 4.49, "formation_energy_eV_per_atom": -0.21, "band_gap_eV": 2.43, "least_direct_gap_eV": 2.5, "magnetic_order": "none"}, "structure": {"cell": {"a": 7.349, "c": 21.618}, "sites": [["As", "6c", 0, 0, 0.1904], ["I", "18f", 0.007, 0.3184, 0.7507]], "relaxed_in": "r²SCAN", "starting_structure": "a measured one from the Crystallography Open Database", "before_relaxation": {"space_group": "R-3", "cell": {"a": 7.208, "c": 21.436}, "sites": [["As", "6c", 0, 0, 0.1985], ["I", "18f", 0, 0.3182, 0.7489]]}}, "measured": ["Measured at an unlisted temperature: a = 7.208 Å and c = 21.436 Å (Trotter, Zeitschrift für Kristallographie 121, 81, 1965; COD 9008097). The relaxed volume is 4.8% larger. In the measured cell, the relaxed fractional coordinates put every atom within 0.18 Å of its measured place."], "notes_on_the_results": {"notes": ["Relaxed AsI₃: space group R-3, 8 atoms in the primitive cell, 42.12 Å³ per atom, 4.49 g/cm³", "Neighbours: As has 3 I at 2.64 Å [AsI₃ trigonal pyramid]. I has 1 As at 2.64 Å.", "The strongest bonds, judged by their lengths, form separate AsI₃ groups, and the shortest contact between those is As–I at 3.38 Å.", "Formation energy: −0.210 eV per atom, from black As (space group Cmce, not its usual form) and solid I₂ (space group Cmce).", "Magnetism: no moments survive from a start with parallel spins.", "Band gap (r²SCAN): 2.43 eV, indirect, from a point near k = (0.14, −0.1, 1.17) to Γ. The least direct gap is 2.50 eV, at a point near k = (0, 0, 0.87). Spin–orbit coupling, which is left out, may narrow this gap. In our tests on 207 iodides, pooled over methods from PBE and r²SCAN to hybrids and G₀W₀, it took 0.2 eV off the gap in the median, and up to 0.5. Here k is in the reciprocal axes of the conventional cell."]}, "run_times": {"this_calculation": ["ABINIT, r²SCAN single point (8 atoms, 16 k-points, spin-polarised, light settings): 2.9 min on 16 vCPUs (AMD EPYC).", "The learned potential PET-OMat, finite-difference Hessian to precondition DFT's relaxation, 2 runs (8 atoms): 10 to 12 s each on 4 vCPUs (AMD EPYC).", "ABINIT, r²SCAN relaxation, 2 runs (8 atoms): 6.5 min (16 k-points, 4 steps) and 8.7 min (4×4×4 k-mesh, 3 steps) on 16 vCPUs (Intel Xeon).", "ABINIT, r²SCAN single point with band energies (8 atoms, 3×3×3 k-mesh, bands at 76 k-points): 5.4 min on 16 vCPUs (AMD EPYC).", "Together these used 6.3 vCPU-hours."]}}